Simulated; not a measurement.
{"formula": "Y12Co6Pd", "space_group": "Im-3", "property": "Bader charges", "method": {"name": "r²SCAN, with Bader's analysis of the density", "program": "our DFT code", "known_error": "In our tests on over 100 crystals, our DFT code's and VASP's mean charges of an element differed by 0.01 e in the median, and by about 0.3 e at most, in perchlorates, where our DFT code's match a calculation with all the electrons."}, "notes": ["A Bader charge is not an oxidation state: in a salt it's usually smaller, and in an alloy it also counts how the atoms share the space.", "Our own script averages the atoms' charges, and gives any maximum of the density on a bond between two like atoms of a non-metal or metalloid to those atoms.", "Electrons between the atoms, as in an electride, count as an atom's unless the density has a maximum there.", "The remaining notes are on the crystal's structure and ground state.", "r²SCAN puts the magnetic metals Cr, Fe and Co too low in energy beside many of their compounds, so one that has been made can seem unstable, most of all where that element is among its competing phases.", "r²SCAN can give a metal moments that are too large, or that the real one lacks, and can choose the wrong order."], "caution": "The crystal's structure or ground state is in some doubt; see the notes after the results.", "structure": {"cell": {"a": 9.632}, "sites": [["Y", "24g", 0, 0.1927, 0.2999], ["Co", "12e", 0.1119, 0, 0.5], ["Pd", "2a", 0, 0, 0]], "relaxed_in": "r²SCAN", "starting_structure": "a calculated one from the Alexandria database"}, "values": {"mean_charges_e": {"Y": 1.22, "Co": -1.82, "Pd": -2.28}, "mean_basin_volumes_Å3": {"Y": 19.9, "Co": 25.3, "Pd": 41.4}, "electrons_outside_the_atoms_per_formula_unit": 1.5}, "ground_state": {"method": "r²SCAN", "program": "our DFT code", "energy_above_hull_meV_per_atom": 62, "magnetic_order": "ferrimagnetic", "kind_of_order_is_decided_in_this_method": false}, "notes_on_the_results": {"notes": ["The density has maxima away from the nuclei, whose 1.50 electrons per formula unit belong to no atom.", "The basins leave out 3% of the cell, where the density is under 0.001 electrons per bohr³ or belongs to no atom.", "The remaining notes are on the crystal's structure and ground state.", "The magnetic order is undecided, since the lowest states are too close to rank with confidence."]}, "run_times": {"this_property": ["Our DFT code, r²SCAN single point with Bader charges (19 atoms, 6×6×6 k-mesh, spin-polarised): 70 s on 16 vCPUs (Intel Xeon)."]}}